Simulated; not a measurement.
{"formula": "C9H18CoN3OS2", "space_group": "P-1", "property": "band gap", "method": {"name": "HSE06, without phonons or spin–orbit coupling, but for the values that name the coupling", "program": "dft", "known_error": ""}, "notes": ["If this gap lies between the filled and the empty d levels of Co, HSE06 may overstate it, since in pyrite it sets such levels over 1 eV farther apart than GW does (Zhang and Jiang, 2021, Front. Chem. 9, 747972).", "Coordinates of k are in the reciprocal axes of the conventional cell."], "structure": {"cell": {"a": 7.278, "b": 7.967, "c": 11.624, "alpha": 99.47, "beta": 100.31, "gamma": 113.82}, "sites": [["N", "2i", 0.1012, 0.1692, 0.2972], ["N", "2i", 0.1816, 0.4208, 0.1793], ["N", "2i", 0.2792, 0.1288, 0.1119], ["H", "2i", -0.0115, 0.2289, 0.4459], ["H", "2i", 0.0354, 0.0683, 0.6331], ["H", "2i", 0.0395, 0.7965, 0.9691], ["H", "2i", 0.1093, 0.5951, 0.6806], ["H", "2i", 0.0929, 0.571, 0.4452], ["H", "2i", 0.0878, 0.9009, 0.2523], ["H", "2i", 0.109, 0.0188, 0.8654], ["H", "2i", 0.1464, 0.6735, 0.8822], ["H", "2i", 0.1224, 0.6494, 0.2487], ["H", "2i", 0.221, 0.9078, 0.7745], ["H", "2i", 0.1801, 0.5982, 0.0632], ["H", "2i", 0.2594, 0.3709, 0.4671], ["H", "2i", 0.2499, 0.4154, 0.0123], ["H", "2i", 0.308, 0.1338, 0.5159], ["H", "2i", 0.3194, 0.9296, 0.44], ["H", "2i", 0.3482, 0.6465, 0.3363], ["H", "2i", 0.4327, 0.2987, 0.9247], ["H", "2i", 0.4838, 0.2128, 0.7908], ["Co", "2i", 0.3544, 0.303, 0.246], ["C", "2i", 0.0343, 0.733, 0.8775], ["C", "2i", 0.0569, 0.4614, 0.3636], ["C", "2i", 0.0826, 0.8851, 0.8067], ["C", "2i", 0.1055, 0.3081, 0.4023], ["C", "2i", 0.102, 0.0005, 0.334], ["C", "2i", 0.1854, 0.5586, 0.2843], ["C", "2i", 0.2692, 0.522, 0.0916], ["C", "2i", 0.3039, 0.0566, 0.4275], ["C", "2i", 0.4972, 0.6583, 0.1475], ["O", "2i", 0.4004, 0.0799, 0.0804], ["S", "2i", 0.3698, 0.4575, 0.7695], ["S", "2i", 0.4762, 0.7936, 0.6243]], "relaxed_in": "r²SCAN+rVV10", "starting_structure": "a measured one from the Crystallography Open Database"}, "values": {"band_gap_eV": 2.61, "gap_type": "indirect, but nearly direct", "valence_top_at": "zone-boundary point k = (0, 0, 0.5)", "conduction_bottom_at": "zone-boundary point k = (0, 0.5, 0)", "least_direct_gap_eV": 2.63, "least_direct_gap_at": "zone-boundary point k = (0, 0, 0.5)", "band_gap_with_spin_orbit_eV": 2.61}, "ground_state": {"method": "r²SCAN+rVV10", "program": "dft", "energy_above_hull_meV_per_atom": 215, "band_gap_eV": 1.45, "magnetic_order": "none"}, "notes_on_the_results": {"notes": ["Spin–orbit coupling doesn't change the gap in r²SCAN on this structure, and so is taken not to change HSE06's."]}, "run_times": {"this_property": ["HSE06 single point with band energies (68 atoms, 24 k-points, bands at 5 k-points): 1.7 min on 32 vCPUs (Intel Xeon).", "r²SCAN single point, 2 runs (68 atoms): 9 s (18 k-points) and 18 s (75 k-points) on 16 vCPUs.", "r²SCAN single point with band energies, 2 runs (68 atoms, 18 k-points): 39 s (bands at 68 k-points) and 42 s (bands at 95 k-points) on 16 vCPUs (Intel Xeon).", "r²SCAN+SOC single point with band energies (68 atoms, 18 k-points, with a search for the band edges over many further k-points): 59 s on 16 vCPUs (Intel Xeon).", "Together these used 1.7 vCPU-hours.", "Of these, the runs added for a study of the band edges with spin–orbit coupling (methods run: r²SCAN, r²SCAN+SOC) used 45 vCPU-minutes.", "A calculation may also rest on runs that weren't added for it."]}}